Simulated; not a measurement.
{"formula": "Mg4Rh2AgAu", "space_group": "R-3m", "property": "orbital make-up of the electronic states", "method": {"name": "r²SCAN, with Löwdin's projections of the states", "program": "our DFT code", "known_error": "In our tests on 61 crystals, our DFT code and VASP agreed within 0.05 eV on a centre and 1 point on a share nine times in ten, but another choice of orbitals often changes a share by 10 to 60% of itself, and typically moves a centre by 0.1 eV, or by 0.3 for an early metal's d and 0.7 for a metal's p."}, "notes": ["Our DFT code projects the states on free atoms' orbitals, made orthogonal by Löwdin's method, and our own script averages over energy, so counts and shares are approximate.", "A shell's centre is the mean energy of the middle 80% of its filled states, over all its element's atoms, and its marks are the means around their 10% and 90% points. Its count includes its share of the bonds, so a formally empty shell has one too.", "Energies are from the Fermi level, and states are counted down to −12 eV. A shell may have gaps between its marks, so its centre is a mean and needn't be a level. Weight in a distant band can pull a mark far out, and the centre too.", "Densities of states are of both spins, and are converged to about 5%, except beside narrow peaks and in dips. Those at the Fermi level are averaged over about 0.1 eV, so beside a steep edge they take in its tail.", "These states are calculated without spin–orbit coupling, which would split Au 5d."], "caution": "Some of these results are doubtful; see the notes after them.", "structure": {"cell": {"a": 4.483, "c": 21.971}, "sites": [["Mg", "6c", 0, 0, 0.1254], ["Mg", "6c", 0, 0, 0.3754], ["Rh", "6c", 0, 0, 0.2501], ["Ag", "3a", 0, 0, 0], ["Au", "3b", 0, 0, 0.5]], "relaxed_in": "r²SCAN", "starting_structure": "a calculated one from the Alexandria database"}, "values": {"filled_shells": {"Rh 4d": {"electrons_per_atom": 9.0, "centre_eV": -2.02, "lower_mark_eV": -3.6, "upper_mark_eV": -1.2}, "Ag 4d": {"electrons_per_atom": 9.9, "centre_eV": -5.6, "lower_mark_eV": -6.0, "upper_mark_eV": -4.8}, "Au 5d": {"electrons_per_atom": 9.8, "centre_eV": -5.38, "lower_mark_eV": -5.9, "upper_mark_eV": -4.1}}, "states_at_the_fermi_level_per_eV_per_atom": 0.43, "mean_states_per_eV_per_atom_in_ranges_from_the_fermi_level": {"−1.5 to 0 eV": 0.46, "−0.3 to 0 eV": 0.38, "0 to 0.3 eV": 0.4, "0 to 1.5 eV": 0.33}, "shares_at_the_fermi_level_percent": {"Rh 4d": 38, "Au 5d": 3, "Ag 4d": 2, "the rest": 57}, "states_at_the_fermi_level_per_eV_per_atom_of_its_element": {"Rh 4d": 0.65, "Ag 4d": 0.077, "Au 5d": 0.097}}, "ground_state": {"method": "r²SCAN", "program": "our DFT code", "energy_above_hull_meV_per_atom": 28, "magnetic_order": "none"}, "notes_on_the_results": {"notes": ["Within 1.5 eV of the Fermi level the density of states, per eV and atom and averaged over about 0.1 eV, is highest (1.16) at the lower end of that range. Within 1.5 eV of the Fermi level it is lowest (0.21) at −0.50 eV.", "The rest of the states lies in shells that aren't named, such as most elements' outer s, or in no orbital, as between the atoms. At the Fermi level it is so large that the named shells are a poor description. Most metals' empty p shells aren't projected on, so their neighbours' counts and shares take in part of that weight."]}, "run_times": {"this_property": ["Our DFT code, r²SCAN single point with density of states (8 atoms, 9×9×9 k-mesh, 17×17×17 k-mesh for the density of states): 23 s on 16 vCPUs (AMD EPYC)."]}}